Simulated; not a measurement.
{"formula": "Ag2VO2(AsO4)", "space_group": "P-1", "property": "point defect", "of": {"defect": "interstitial O"}, "method": {"name": "r²SCAN supercell at one k-point, searched from several starting structures in PBEsol, corrected for its size, and set against HSE06's band edges", "program": "VASP 6.6.1, with our DFT code for the band edges and the permittivity, our DFT code for the search for higher spins, and pydefect 0.10.1 for the correction"}, "notes": ["Charges from +2 to −2 were calculated, in a supercell of 100 atoms whose images lie 9.8 Å apart. There, at one mean-value k-point, away from Γ, VASP relaxed 16 defect structures with PBEsol, and then, with r²SCAN, the best at each charge that the defect held. A relaxation stops, often at its first step in the second functional, once it is predicted to gain under 4 meV more in the first or 8 meV in the second, and that gain is counted. One that runs out of steps may have up to 50 meV left. The size correction (after Kumagai and Oba) uses a static permittivity of 9 to 27 by axis.", "The remaining notes are on the crystal's structure and ground state.", "r²SCAN puts Cu's and Ag's filled d levels too high, so such a compound's gap is typically 0.8 to 1.5 eV too narrow, and can close."], "caution": "The crystal's structure or ground state is in some doubt; see the notes after the results.", "values": {"host_band_gap_eV": 2.91, "stable_charges": null, "transition_levels": [{"charges": "+1/0", "above_valence_band_eV": null, "below_conduction_band_eV": null}, {"charges": "0/-1", "above_valence_band_eV": null, "below_conduction_band_eV": null}, {"charges": "-1/-2", "above_valence_band_eV": null, "below_conduction_band_eV": null}], "formation_energy_with_fermi_level_at_valence_band_top_eV": {"+1": null, "0": 2.38, "-1": 3.94, "-2": 5.77}, "formation_energy_with_fermi_level_in_mid_gap_eV": 2.38, "growth_for_these_energies": {"favours_the_defect": "most", "chemical_potentials_from_elements_at_0_K_eV": {"O": -1.1}, "in_equilibrium_with": ["O₂ gas at 1000 K and 1 bar"]}, "opposite_growth": {"chemical_potentials_from_elements_at_0_K_eV": {"O": -1.12}, "in_equilibrium_with": ["elemental Ag", "solid AgAsO₃ from the Materials Project", "solid Ag₃AsO₄ (structure by analogy)"], "adds_to_formation_energy_eV": 0.02}, "unpaired_electrons": {"+1": 1, "0": 0, "-1": 1, "-2": 0}}, "structure": {"cell": {"a": 6.424, "b": 6.376, "c": 7.098, "alpha": 92.69, "beta": 115.85, "gamma": 89.47}, "sites": [["Ag", "2i", 0.1098, 0.3851, 0.2106], ["Ag", "2i", 0.3136, 0.5956, 0.6514], ["V", "2i", 0.1196, 0.08, 0.7296], ["As", "2i", 0.3461, 0.8504, 0.1906], ["O", "2i", 0.0022, 0.7952, 0.4999], ["O", "2i", 0.1653, 0.9966, 0.2579], ["O", "2i", 0.2103, 0.2685, 0.9083], ["O", "2i", 0.2259, 0.8114, 0.926], ["O", "2i", 0.3963, 0.6191, 0.3075], ["O", "2i", 0.4075, 0.0053, 0.7201]], "relaxed_in": "r²SCAN", "starting_structure": "a calculated one from the Materials Project"}, "ground_state": {"method": "r²SCAN", "program": "our DFT code", "energy_above_hull_meV_per_atom": 1, "magnetic_order": "none"}, "notes_on_the_results": {"notes": ["Aligned by the mean electrostatic potential, HSE06's valence-band top lies 0.77 eV below r²SCAN's, and its conduction-band bottom 0.49 eV above r²SCAN's, whose gap is 1.65 eV with the supercell's settings. Unless it is said below, a deep level stays put while those edges move, so its depth changes by that edge's shift.", "At a charge of −2, it has 1 As at 1.74 Å and 2 Ag at 2.18 to 2.28 Å. At a charge of −1, with one unpaired electron and 77% of the atoms' spin on two O and two Ag, it has 1 As at 1.80 Å and 2 Ag at 2.13 to 2.21 Å. At a charge of 0, it has 1 O at 1.45 Å. At a charge of +1, with one unpaired electron and 57% of the atoms' spin on two O and one Ag, it has 1 O at 1.39 Å.", "At a charge of +2 it or the atoms near it can rearrange, but the best such structure that was found seems to miss being stable by 0.20 eV (which isn't settled) where it comes nearest: it has 1 O at 1.40 Å.", "From its element at 0 K, whatever else that would form, it costs 1.10 eV less.", "Where a closed shell's last filled and first empty orbitals lay close in energy and were at least partly localised, our DFT code relaxed it in r²SCAN both without spin and as a triplet. For the charge of +2, where they lay 0.05 eV apart, the triplet puts a hole into the valence band, and so isn't counted as a state of the defect; its total energy is 0.05 eV lower than the closed shell's. With the true, wider gap the defect might hold such a triplet, so the spin at +2 is unsure in r²SCAN. No state with opposed spins and no net moment was sought.", "The following capture's numbers are only for information, and aren't settled, since its level isn't. At a charge of −1 the defect can capture a hole from the valence-band top, which frees 1.56 eV. The energy that the atoms then give to phonons is uncertain, since before they move the captured carrier may lie partly in a band, so it isn't given, and nor is what follows from it. Any error in HSE06's gap passes into these energies. The hole is taken from its band's edge, though by this method it first traps itself in this crystal, by 0.36 eV, which would lower the zero-phonon line by as much.", "This method gives each carrier all of its band edge's move from r²SCAN to HSE06, or none of it, though a carrier may really take a part. Carriers that several atoms near the defect share are given none, which may leave the calculated state too low at a charge of +2, +1 and −1. So the energy at a charge of +2 or +1 turns on that, and isn't settled. That leaves the list of stable charges and the levels (+1/0), (0/−1) and (−1/−2) unsettled.", "These numbers aren't settled, and are only for information. The charges that came out stable are +1, 0, −1 and −2. With the Fermi level at the valence-band top, the formation energy came out at 1.67 eV at a charge of +2 and 1.47 eV at +1. Counted from the valence-band top, the runs put the level (+1/0) at 0.91 eV, the level (0/−1) at 1.56 eV and the level (−1/−2) at 1.82 eV.", "O₂ is taken as no richer than at 1000 K and 1 bar, and all else is at 0 K. With the Fermi level less than 0.02 eV below the conduction-band bottom its energy is below zero, so it would form until it had pushed the Fermi level back.", "Each charge's spin was chosen at a k-point that splits degenerate levels, and in PBEsol unless another came close there or a triplet was run as above, so a higher one may be the true one. Only its likeliest places were calculated, so a lower one may have been missed. Only the nearest neighbours are listed, so longer bonds may be left out. In such a compound of V, HSE06's gap may be too wide as well as too narrow, and the levels' depths err with it. The edges' error also passes into the formation energies of charged states, and of those with a shallow or localised carrier.", "The remaining notes are on the crystal's structure and ground state.", "The crystal's relaxation moved far from the starting structure."], "on_the_method": {"known_error": "This sort of defect wasn't checked systematically, but donors' levels deeper than 0.1 eV were 0.4 eV from measured ones on average, and anion vacancies' 0.6 eV; formation energies were 0.5 eV off for Schottky and Frenkel pairs, nearly all in halides, and a like calculation of neutral oxygen vacancies was 0.8 eV off."}}, "run_times": {"this_property": ["Our DFT code, r²SCAN single point (20 atoms, 36 k-points): 11 s on 4 vCPUs (AMD EPYC).", "Our DFT code, HSE06 single point with band energies (20 atoms, 36 k-points, bands at 8 k-points): 3.4 min on 16 vCPUs (AMD EPYC).", "Our DFT code, r²SCAN single point with band energies (20 atoms, 72 k-points, bands at 4 k-points): 10 s on 16 vCPUs (AMD EPYC).", "Our DFT code, r²SCAN DFPT Γ-point phonons, permittivity and Born charges with their ground state (20 atoms, 72 k-points, further k-points of its own for the field's response): 2.2 min on 16 vCPUs (AMD EPYC).", "Our DFT code, r²SCAN DFPT Γ-point phonons with their ground state (20 atoms, 240 k-points): 4.2 min on 16 vCPUs (AMD EPYC).", "pydefect, finite-size charge corrections, 28 runs: 2 to 9 s each on 4 vCPUs (AMD EPYC), summing to 96 s.", "Our DFT code, r²SCAN relaxation of a supercell's atoms, to compare its spins, 2 runs (101 atoms, 1 k-point): 2.9 min (3 steps) and 14 min (spin-polarised, 5 steps) on 4 vCPUs (Intel Xeon).", "Its runs, timed or not, include those on the perfect crystal, and any on an element, but not those behind its hull of competing phases."]}}